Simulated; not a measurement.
{"formula": "Nd2CoPtO6", "space_group": "P2_1/c", "property": "barrier to an ion's migration", "of": {"ion": "O", "charge": -2, "mechanism": "vacancy", "path": "the easiest"}, "method": {"name": "r²SCAN+U (U = 2.3 eV on Co) in a supercell, on paths from nudged elastic bands in the learned potential PET-OMat", "program": "Our DFT code, with UPET 0.3.1 and ASE 3.30 for the paths", "known_error": "For doubly charged ions in magnets we have compared only two barriers with measurements, and r²SCAN+U was within the measured range for Co in CoO, and 0.4 eV above it for Ni in NiO, where half of that came from a saddle that ended in a higher electronic state."}, "notes": ["The search ran in the learned potential PET-OMat, in a supercell of 80 atoms that repeats every 10.9 Å, with the crystal's lattice held. The vacancy is made by removing O²⁻, against a uniform background charge.", "The values leave out spin–orbit coupling.", "The remaining notes are on the crystal's structure and ground state.", "Nd is calculated as trivalent, with its 4f electrons held in the core, so their moment and levels are left out. Its PAW file is pslibrary's, regenerated with an added f projector that was set by agreement with VASP.", "VASP's runs for spin–orbit coupling didn't start from the ground state's filling of the orbitals, and with a U they may have ended in others.", "In our tests on oxides, the gap in r²SCAN with a U missed measured ones by 0.5 eV on average, and was about as often too wide as too narrow.", "The ground state's values with spin–orbit coupling are our DFT code's without it, plus the changes that VASP finds in r²SCAN+U, since our DFT code can't add it with our PAW files that hold 4f electrons in the core.", "r²SCAN+U can choose the wrong magnetic order, or give one to a crystal that really has none."], "caution": "Some of these results are doubtful; see the notes after them.", "values": {"barrier_eV": null}, "structure": {"cell": {"a": 5.44, "b": 5.801, "c": 9.505, "beta": 124.87}, "sites": [["Nd", "4e", 0.2695, 0.067, 0.7501], ["Co", "2a", 0, 0, 0], ["Pt", "2d", 0.5, 0, 0.5], ["O", "4e", 0.151, 0.0314, 0.2511], ["O", "4e", 0.2469, 0.6953, 0.0498], ["O", "4e", 0.363, 0.2047, 0.0524]], "relaxed_in": "r²SCAN+U (U = 2.3 eV on Co)", "starting_structure": "a calculated one from the Open Quantum Materials Database"}, "ground_state": {"method": "r²SCAN+U", "program": "our DFT code", "energy_above_hull_meV_per_atom": 0, "magnetic_order_without_4f_moments": "antiferromagnetic"}, "notes_on_the_results": {"notes": ["Those differ slightly, which adds to the error of any difference between the runs, and can by itself fail a check.", "No barrier is given, since with the charge of O as a simple ion, the vacancy's supercell has no gap left, so either that isn't its charge or the supercell is too small.", "As the potential relaxes it in this supercell, without DFT, the vacancy is lowest at O2. It is 0.07 eV higher at O1 and 0.07 eV higher at O3. In r²SCAN+U, O3 is the lowest, and O2 is as low and O1 is 0.04 eV higher.", "Energies are counted from the vacancy's lowest form, and the potential's values, in the same supercell, are in brackets. Those values and all of the potential's other figures below come from structures that the potential relaxed and DFT didn't. The potential's figures are counted from its own lowest form, which it puts 0.07 eV below the one that is lowest in r²SCAN+U. The vacancy's hops calculated in r²SCAN+U are one from O2 to O3, of 2.85 Å, with its saddle at 0.56 eV (1.55); one from O2 to O3, of 2.93 Å, at 1.45 eV (1.61).", "The potential's own energies, on structures that it relaxed and DFT didn't, give 1.61 eV in this supercell. DFT has no energy for the saddle that limits the path, so none of its figures counts as a value.", "In the supercell the potential has 1.61 eV for the saddle that limits its own easiest path, and on the same structures, with no atom moved, a second potential, MACE-MPA-0, has 1.21 eV."]}, "run_times": {"this_property": ["The learned potential PET-OMat, relaxations and nudged elastic bands for a vacancy's hops, then single points of the smaller cell in MACE-MPA-0 (79 atoms, at least 15 paths, minima and saddles relaxed again with 319 atoms): 19 min on 16 vCPUs (AMD EPYC).", "The learned potential PET-OMat, finite-difference Hessian to precondition DFT's steps, 5 runs (79 atoms): 75 to 79 s each on 4 vCPUs (AMD EPYC), summing to 6.4 min.", "Our DFT code, r²SCAN+U single point, 26 runs (79 atoms, 1 k-point, spin-polarised, charged cell): 2.2 to 8.9 min each on 4 vCPUs (Intel Xeon), summing to 2.0 h.", "Our DFT code, r²SCAN+U single point, with its SCF unconverged (79 atoms, 1 k-point, spin-polarised, charged cell): 26 min on 4 vCPUs (Intel Xeon).", "Our DFT code, r²SCAN+U single point (79 atoms, 1 k-point, spin-polarised, charged cell): 8.3 min on 16 vCPUs (Intel Xeon).", "Together these used 17 vCPU-hours."]}}